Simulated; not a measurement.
{"formula": "ScHfZn", "space_group": "I4mm", "property": "relaxed structure and formation energy", "method": {"name": "r²SCAN", "program": "dft", "known_error": "On alloys and other crystals with few anions or none in our tests, it missed measured formation enthalpies by 0.05 eV per atom and volumes by 1.5% on average. Its competing phases and elements may have used any of our builds. Put on one zero, their energies agreed within 0.13 meV per atom in nine of ten, but about one magnetic run in fifty ended in another state."}, "notes": ["A learned potential took the relaxation's first steps, and DFT finished it. No distortion of lower symmetry was looked for, except any that an order of spins or orbitals brings, so the crystal may be unstable against one.", "The values with spin–orbit coupling rest on a further run, with no atom moved. All the others leave it out.", "The hull is built from a list of measured and predicted phases of these elements, in the same method. Most of those were relaxed by a learned potential and then loosely by DFT, which in a few left the potential's cell as it was.", "In our tests the cohesive energies of 22 transition metals missed by 0.4 eV per atom on average, and a compound carries its elements' errors in proportion.", "The states at the Fermi level are averaged over about 0.1 eV.", "The formation energy is relative to hcp Sc (ferromagnetic in r²SCAN, unlike the real metal; the moments lower that metal by about 40 meV per Sc atom), hcp Hf and hcp Zn.", "Our list of phases has no other structure of this formula, so none was compared."], "structure": {"cell": {"a": 3.168, "c": 11.871}, "sites": [["Sc", "2a", 0, 0, 0], ["Hf", "2a", 0, 0, 0.3149], ["Zn", "2a", 0, 0, 0.6596]], "relaxed_in": "r²SCAN", "before_relaxation": {"source": "a calculated one from the Alexandria database", "space_group": "I4mm", "cell": {"a": 3.176, "c": 11.945}, "sites": [["Sc", "2a", 0, 0, 0], ["Hf", "2a", 0, 0, 0.3179], ["Zn", "2a", 0, 0, 0.6607]]}}, "values": {"formation_energy_eV_per_atom": -0.196, "energy_above_hull_meV_per_atom": 75, "cohesive_energy_eV_per_atom": 4.15, "band_gap_eV": 0.0, "states_at_fermi_level_per_eV_per_atom": 0.84, "unenhanced_sommerfeld_coefficient_mJ_per_K2_per_mol_of_atoms": 1.99, "density_g_per_cm3": 8.05, "volume_Å3_per_atom": 19.86, "magnetic_order": "none", "formation_energy_with_spin_orbit_eV_per_atom": -0.198, "band_gap_with_spin_orbit_eV": 0.0, "states_at_fermi_level_with_spin_orbit_per_eV_per_atom": 0.83, "dimensions_of_bonding": 3, "is_polar": true, "nearest_neighbours_Å": {"Hf–Zn": 2.9, "Sc–Zn": 2.93}, "neighbours": {"Sc": "4 Zn at 2.93 Å, 5 Hf (4 at 3.14 and 1 at 3.74 Å) and 4 Sc at 3.17 Å", "Hf": "4 Zn at 2.90 Å, 5 Sc (4 at 3.14 and 1 at 3.74 Å) and 4 Hf at 3.17 Å", "Zn": "4 Hf at 2.90 Å, 4 Sc at 2.93 Å and 4 Zn at 3.17 Å [cuboctahedron]"}, "lowest_mixture_of_other_formulas": [{"formula": "ScZn", "space_group": "Pm-3m", "share_of_atoms": 0.667, "formation_energy_eV_per_atom": -0.407, "structure_is_from": "the Materials Project"}, {"formula": "Hf", "share_of_atoms": 0.333}], "energy_above_that_mixture_meV_per_atom": 75}, "notes_on_the_results": {"notes": ["No lower state came from starting with parallel or opposed spins. The first, coarse run had moments, which died in the relaxation."]}, "run_times": {"relaxation_and_ground_state": ["The learned potential PET-MAD, first guess at the structure, which DFT may not use (3 atoms): 13 s on 4 vCPUs (AMD EPYC).", "r²SCAN single point, 9 runs: from 5 s (3 atoms, 576 k-points, light settings) to 34 s (6 atoms, 288 k-points, spin-polarised, light settings) on 4 vCPUs (AMD EPYC), summing to 2.0 min.", "r²SCAN relaxation, 2 runs (3 atoms, 800 k-points, spin-polarised, 7 steps): 25 to 46 s each on 4 vCPUs (AMD EPYC).", "r²SCAN relaxation (3 atoms, 3,888 k-points, 4 steps): 10 s on 16 vCPUs (AMD EPYC).", "r²SCAN single point with band energies (3 atoms, 800 k-points, bands at 313 k-points): 11 s on 4 vCPUs (AMD EPYC).", "r²SCAN single point with density of states (3 atoms, 3,087 k-points): 15 s on 4 vCPUs (AMD EPYC).", "r²SCAN+SOC single point with density of states (3 atoms, 3,087 k-points): 11 s on 16 vCPUs (AMD EPYC).", "Together these used 21 vCPU-minutes."]}}